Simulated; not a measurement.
{"series": "Capture at the levels of P_O in β-Ga₂O₃", "what_changes": "the charge", "about": "These values are gathered from the members' own records, and the series may have further members that aren't given here. A pair of members is compared in the methods that have both. The methods disagree on it if two put it in opposite orders, each by more than any stated margin, and it's otherwise too close to tell if one is within that margin. Signs are counted likewise. A percentage is null where the mean size is within the margin. Agreement between methods doesn't show that they're right.", "quantities": [{"quantity": "the level above the valence band, in eV", "methods_and_checks": ["DFT, in supercells of 120 to 224 sites, with the screened hybrid HSE06, r²SCAN with 1/ε∞ of exact exchange (DD-r²SCAN), the middle-range hybrid HISS and plain r²SCAN. Each has its own band edges and its own curves, along the line between the two charges' minima. A small v is a vacancy. HSE06's levels passed their lab check, missing 55 measured ones, mostly in Si, Ge and GaN, by 0.13 eV on average (10% of the gap), while HISS's and r²SCAN's failed it. HSE06's differences within a host missed by 0.14 eV, nearly their own mean size, its only three in oxides were about 0.4 eV too shallow, and no gate oxide or silicon nitride was checked."], "members": [{"member": "(+5/+4)", "note": "It lies on site 2 of O's 3 kinds (4 Ga at a mean 2.01 Å in the crystal). +4 is never the stable charge. Its own record has further notes. In P_O(+5), P has left its site. In P_O(+4), P has left its site. The search for starts, in HSE06 or r²SCAN, met a state well under its own lowest P_O(+5), at this charge or another, in which the host had rearranged further or another defect had formed. That state wasn't taken as a start.", "HSE06": 2.86, "DD-r²SCAN": 3.5, "HISS": 3.5, "r²SCAN": 1.88}, {"member": "(+4/+3)", "note": "It lies on site 2 of O's 3 kinds (4 Ga at a mean 2.01 Å in the crystal). +4 is never the stable charge. Its own record has further notes. In P_O(+4), P has left its site. In P_O(+3), P has left its site.", "HSE06": 1.58, "DD-r²SCAN": 2.31, "HISS": 2.13, "r²SCAN": 0.74}, {"member": "(0/-1)", "note": "It lies on site 1 of O's 3 kinds (3 Ga at a mean 1.91 Å in the crystal). 0 is never the stable charge.", "HSE06": 2.76, "DD-r²SCAN": 3.58, "HISS": 3.51, "r²SCAN": 1.98}], "agreement": {"margin": 0.03, "all methods": {"on_each_member's_sign": {"disagree": 0}, "on_each_pair's_order": {"agree": 2}}, "DD-r²SCAN against HSE06": {"on_each_member's_sign": {"disagree": 0}, "on_each_pair's_order": {"agree": 2}, "mean_difference": 0.73, "mean_absolute_difference_as_percent_of_the_mean_size": 30.4, "mean_absolute_difference_in_changes_between_members_as_percent_of_their_mean_size": 14.1}, "HISS against HSE06": {"on_each_member's_sign": {"disagree": 0}, "on_each_pair's_order": {"agree": 2, "disagree": 0}, "mean_difference": 0.647, "mean_absolute_difference_as_percent_of_the_mean_size": 26.9, "mean_absolute_difference_in_changes_between_members_as_percent_of_their_mean_size": 15.6}, "r²SCAN against HSE06": {"on_each_member's_sign": {"disagree": 0}, "on_each_pair's_order": {"agree": 2}, "mean_difference": -0.867, "mean_absolute_difference_as_percent_of_the_mean_size": 36.1, "mean_absolute_difference_in_changes_between_members_as_percent_of_their_mean_size": 15.6}}}, {"quantity": "the mean of the two charges' relaxation energies, in eV", "methods_and_checks": ["DFT, in supercells of 120 to 224 sites, with the screened hybrid HSE06, r²SCAN with 1/ε∞ of exact exchange (DD-r²SCAN), the middle-range hybrid HISS and plain r²SCAN. Each has its own band edges and its own curves, along the line between the two charges' minima. A small v is a vacancy. These missed their lab check: 20 in HSE06, mostly in GaN, were too large by 0.17 eV on average (53% of their mean), as an offset and not a factor, though changes within a host were good to 28%."], "members": [{"member": "(+5/+4)", "note": "It lies on site 2 of O's 3 kinds (4 Ga at a mean 2.01 Å in the crystal). +4 is never the stable charge. Its own record has further notes. In P_O(+5), P has left its site. In P_O(+4), P has left its site. HSE06's, DD-r²SCAN's, HISS's and r²SCAN's rest on an extended curve.", "HSE06": 2.07, "DD-r²SCAN": 2.25, "HISS": 2.25, "r²SCAN": 1.85}, {"member": "(+4/+3)", "note": "It lies on site 2 of O's 3 kinds (4 Ga at a mean 2.01 Å in the crystal). +4 is never the stable charge. Its own record has further notes. In P_O(+4), P has left its site. In P_O(+3), P has left its site.", "HSE06": 1.6, "DD-r²SCAN": 1.68, "HISS": 1.74, "r²SCAN": 1.46}, {"member": "(0/-1)", "note": "It lies on site 1 of O's 3 kinds (3 Ga at a mean 1.91 Å in the crystal). 0 is never the stable charge.", "HSE06": 1.1, "DD-r²SCAN": 1.19, "HISS": 1.22, "r²SCAN": 1.02}], "agreement": {"margin": 0.03, "all methods": {"on_each_member's_sign": {"disagree": 0}, "on_each_pair's_order": {"disagree": 0}}, "DD-r²SCAN against HSE06": {"on_each_member's_sign": {"disagree": 0}, "on_each_pair's_order": {"disagree": 0}, "mean_difference": 0.117, "mean_absolute_difference_as_percent_of_the_mean_size": 7.3, "mean_absolute_difference_in_changes_between_members_as_percent_of_their_mean_size": 10.3}, "HISS against HSE06": {"on_each_member's_sign": {"disagree": 0}, "on_each_pair's_order": {"disagree": 0}, "mean_difference": 0.147, "mean_absolute_difference_as_percent_of_the_mean_size": 9.2, "mean_absolute_difference_in_changes_between_members_as_percent_of_their_mean_size": 6.2}, "r²SCAN against HSE06": {"on_each_member's_sign": {"disagree": 0}, "on_each_pair's_order": {"disagree": 0}, "mean_difference": -0.147, "mean_absolute_difference_as_percent_of_the_mean_size": 9.2, "mean_absolute_difference_in_changes_between_members_as_percent_of_their_mean_size": 14.4}}}, {"quantity": "the classical barrier to capturing an electron, in eV, where the level is in the gap and the curves give one under 2.5", "methods_and_checks": ["DFT, in supercells of 120 to 224 sites, with the screened hybrid HSE06, r²SCAN with 1/ε∞ of exact exchange (DD-r²SCAN), the middle-range hybrid HISS and plain r²SCAN. Each has its own band edges and its own curves, along the line between the two charges' minima. A small v is a vacancy. These missed their lab check: half of 16 in HSE06 were 0.12 to 2.3 eV where the measured activation energy is under 0.09, so a high one doesn't show that the real capture is slow."], "members": [{"member": "(+5/+4)", "note": "It lies on site 2 of O's 3 kinds (4 Ga at a mean 2.01 Å in the crystal). +4 is never the stable charge. Its own record has further notes. In P_O(+5), P has left its site. In P_O(+4), P has left its site. HSE06's, DD-r²SCAN's, HISS's and r²SCAN's rest on an extended curve.", "HSE06": 0.06, "DD-r²SCAN": 0.0, "HISS": 0.0, "r²SCAN": 0.06}, {"member": "(+4/+3)", "note": "It lies on site 2 of O's 3 kinds (4 Ga at a mean 2.01 Å in the crystal). +4 is never the stable charge. Its own record has further notes. In P_O(+4), P has left its site. In P_O(+3), P has left its site. r²SCAN's rests on an extended curve."}, {"member": "(0/-1)", "note": "It lies on site 1 of O's 3 kinds (3 Ga at a mean 1.91 Å in the crystal). 0 is never the stable charge.", "HSE06": 0.03, "r²SCAN": 0.0}]}, {"quantity": "the classical barrier to capturing a hole, in eV, where the level is in the gap and the curves give one under 2.5", "methods_and_checks": ["DFT, in supercells of 120 to 224 sites, with the screened hybrid HSE06, r²SCAN with 1/ε∞ of exact exchange (DD-r²SCAN), the middle-range hybrid HISS and plain r²SCAN. Each has its own band edges and its own curves, along the line between the two charges' minima. A small v is a vacancy. These missed their lab check: half of 16 in HSE06 were 0.12 to 2.3 eV where the measured activation energy is under 0.09, so a high one doesn't show that the real capture is slow."], "members": [{"member": "(+5/+4)", "note": "It lies on site 2 of O's 3 kinds (4 Ga at a mean 2.01 Å in the crystal). +4 is never the stable charge. Its own record has further notes. In P_O(+5), P has left its site. In P_O(+4), P has left its site.", "HSE06": 0.07, "r²SCAN": 0.01}, {"member": "(+4/+3)", "note": "It lies on site 2 of O's 3 kinds (4 Ga at a mean 2.01 Å in the crystal). +4 is never the stable charge. Its own record has further notes. In P_O(+4), P has left its site. In P_O(+3), P has left its site.", "HSE06": 0.03, "r²SCAN": 0.07}, {"member": "(0/-1)", "note": "It lies on site 1 of O's 3 kinds (3 Ga at a mean 1.91 Å in the crystal). 0 is never the stable charge. HSE06's, DD-r²SCAN's and HISS's rest on an extended curve."}]}]}